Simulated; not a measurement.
{"formula": "Ba2Au5Ge", "space_group": "Imm2", "property": "electric field gradients and quadrupole couplings", "method": {"name": "r²SCAN", "program": "dft", "known_error": "These runs use's own PAW data, which differ from the ground state's."}, "notes": ["The gradients are for atoms at rest. Vzz is the tensor's principal value of largest size. A coupling is the size of eQVzz/h, for the isotope's tabulated quadrupole moment Q (Stone, IAEA, INDC(NDS)-0833, 2021). A site's number counts its element's sites in the structure's order.", "Spin–orbit coupling is left out, which can move the gradients at and beside Au. In our tests it moved some heavy elements' by next to nothing, and Bi's in Bi₂Se₃ by over half."], "caution": "Some of these results are doubtful; see the notes after them.", "values": {"sites": {"Ba1": {"Vzz_1e21_V_per_m2": 10.1, "asymmetry": 0.69, "isotope": "137Ba", "quadrupole_coupling_size_MHz": 57.4, "highest_NQR_line_MHz": 30.9}, "Ba2": {"Vzz_1e21_V_per_m2": 10.3, "asymmetry": 0.31, "isotope": "137Ba", "quadrupole_coupling_size_MHz": 58.8, "highest_NQR_line_MHz": 29.9}, "Au1": {"Vzz_1e21_V_per_m2": 22.1, "asymmetry": 0.47, "Vzz_axis": "along a", "isotope": "197Au", "quadrupole_coupling_size_MHz": 292, "highest_NQR_line_MHz": 151}, "Au2": {"Vzz_1e21_V_per_m2": -37.5, "asymmetry": 0.48, "Vzz_axis": "towards a neighbouring Ge", "isotope": "197Au", "quadrupole_coupling_size_MHz": 496, "highest_NQR_line_MHz": 258}, "Ge": {"Vzz_1e21_V_per_m2": -2.71, "asymmetry": 0.89, "isotope": "73Ge", "quadrupole_coupling_size_MHz": 12.8, "highest_NQR_line_MHz": 2.0}}}, "structure": {"cell": {"a": 6.565, "b": 6.945, "c": 9.641}, "sites": [["Ba", "2a", 0, 0, 0], ["Ba", "2a", 0, 0, 0.4402], ["Au", "2b", 0, 0.5, 0.5898], ["Au", "8e", 0.2203, 0.216, 0.7208], ["Ge", "2b", 0, 0.5, 0.3229]], "relaxed_in": "r²SCAN", "starting_structure": "a calculated one from the Alexandria database"}, "ground_state": {"method": "r²SCAN", "program": "dft", "energy_above_hull_meV_per_atom": 80, "magnetic_order": "none"}, "notes_on_the_results": {"notes": ["By Löwdin's projections in the DFT code, Au1's d orbitals hold 9.65 electrons, and dxy + dx²−y² − (dxz + dyz)/2 − dz² is −0.01, with z along the axis of Vzz; Au2's d orbitals hold 9.70 electrons, and dxy + dx²−y² − (dxz + dyz)/2 − dz² is +0.08, with z along the axis of Vzz. These counts move charge from anions to cations, so they compare only between sites with like neighbours, and to about 0.03 electron. A positive imbalance makes Vzz more positive, but uneven p orbitals, which aren't counted, often outweigh it.", "The gradient at Au1 and Au2 is less sure than the known error says. Those of linear gold(I) were 11 to 38% too small, and those of square-planar gold(III) up to 1.9 mm/s off, most of all where the measured one is near zero.", "At Ba1, Ba2 and Ge, a coarser mesh of k-points may change the gradient by up to a quarter, or by 0.04 × 10²¹ V/m² where it is small.", "Where the asymmetry is near 1, Vzz's sign and axis say little."]}, "run_times": {"this_property": ["r²SCAN single point with electric field gradients (8 atoms, 1,728 k-points): 5.0 min on 4 vCPUs (Intel Xeon).", "r²SCAN single point with electric field gradients on a coarser k-mesh as a check (8 atoms, 10×10×10 k-mesh): 65 s on 4 vCPUs (Intel Xeon).", "r²SCAN single point (8 atoms, 432 k-points): 74 s on 4 vCPUs (Intel Xeon).", "Together these used 29 vCPU-minutes."]}}